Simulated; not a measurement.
{"property": "binding of a point defect to a dislocation", "host": "SiC", "host_structure": "zinc-blende", "dislocation": "Lomer edge dislocation", "burgers_vector": "1/2⟨110⟩, 3.08 Å long", "line": "⟨110⟩", "glide_plane": "{001}", "core": "Si core", "form": "5/7 ring (rings as seen along the line)", "defect": "W in place of Si", "series": ["Substitutes for Si, and its vacancy, at the Lomer edge dislocation (Si core) in 3C-SiC, by defect", "W in place of Si at the dislocations of 3C-SiC, by dislocation"], "definition": "The defect's energy in the perfect crystal less that at its best place found at the core, each over the same cell without it, so that a positive value means attraction. The defect is defined by the atoms added and removed, and may take any shape. The main value has the Fermi level at the middle of each method's own gap, and on each side the charge that HSE06 makes stable there, among those found. The cores' own bands keep their filling.", "cell": "A periodic cell of 560 atoms, 12.3 Å long along the line, has two straight dislocations of opposite sign. Each lies 15 Å from the nearest other, and the cell was strained to cancel its mean stress, except along the line. The two cores are chemically unlike. One dislocation takes the defect.", "method": "Plane-wave PAW DFT in our DFT code, at 0 K, with no vibrations or spin–orbit coupling. Every run has a cutoff of 330 eV (the middle of its fade, and below the program's default for many elements) and Gaussian smearing of 0.01 eV. r²SCAN relaxed the structures, at its own lattice. The values in HSE06 and a dielectric-dependent r²SCAN hybrid (15.3% exact exchange, which is 1/ε∞ in r²SCAN) are single points on those. Each supercell's energy follows our DFT code's search for lower electronic states, magnetic ones included. The reference is a perfect supercell of 576 atoms with the same length along the line. Forces are under 0.02 eV/Å, at the k-point (¼, ¼, ¼). Charged cells have Kumagai and Oba's correction, with r²SCAN's static permittivity (a mean of 9.8), and the two cells are aligned by the potential at the atoms farthest from the cores. A charge counts only where our own test finds its carriers bound to the defect, and not spread through the cell or along a core. A carrier that only a hybrid's own relaxation would trap is missed.", "search": "At the core the learned potential PET-MAD made 53 relaxations, from unlike sites and from random leaps. At each charge of the main search another learned potential relaxed 29 starts. DFT relaxed 12 structures: the lowest of those and some sites picked for their strain or bonding, and at other charges its own lowest and some with a bond opened. The perfect crystal was searched likewise, with 4 in DFT.", "known_errors": "This kind of calculation missed its small check against measurements. In Si, r²SCAN binds neutral O 44% and neutral B 90% more strongly than measured, and neutral Au 53% more weakly, though measurements average over sites. A weaker check of sites, mostly against images of nitride alloys, passed with 9 of 10: in eight cases in GaN, AlN and diamond (four from one experiment) r²SCAN puts the solute on the observed side of the core, as its size alone would, and in GaN it picks the dislocation that gathers more Al, but not the one that gathers more Mg. Binding energies in other hosts, and the charge levels, are unchecked. In 15 repeats, a cell with 1.8 times the atoms changed r²SCAN's binding by 0.025 eV (3%) on average, and by up to 0.08 eV (20%) for a charged dopant in GaAs. In 5, a longer line changed it by 0.016 eV (1%) on average. In 29 random cases, two searches from different seeds, one twice as wide and neither with exchanges of atoms, gave main values within 0.05 eV in 25. For a vacancy and an interstitial in SiC they differed by 0.6 and 0.7 eV (19 and 66%). In 6 cases the energy at some charge differed by over 0.1 eV, so the other charges and the levels are less sure. On 67 bindings in 14 semiconductors, r²SCAN in VASP differed by 0.024 eV (2%) on average, and at most by 0.18 eV (43%), for Cu in InP. That leaves out five in which VASP ended in another spin state, and those in which it gave no value. In 58 tests of r²SCAN, PBEsol and RPBE on small cells, these settings gave forces within 0.5% of those at 600 eV with the default cores.", "doubts": ["Some of these results are doubtful; see the notes after them."], "charge": {"at_the_core": 2, "in_the_perfect_crystal": 1}, "binding_energy_eV": {"r²SCAN": 1.36, "HSE06": 1.38, "dielectric-dependent r²SCAN hybrid": 1.41}, "agreement": "All find attraction. They span 0.05 eV, or 4% of their mean size.", "by_charge": {"+2": {"r²SCAN at the core": "4 C at 1.93–2.10 Å, 0.0 μB", "r²SCAN in the perfect crystal": "4 C at 1.95 Å, 0.0 μB", "binding_eV": {"r²SCAN": 1.4, "HSE06": 1.4}}, "+1": {"r²SCAN at the core": "4 C at 2.00–2.19 Å, 1.0 μB", "r²SCAN in the perfect crystal": "4 C at 1.99 Å, 1.0 μB", "binding_eV": {"r²SCAN": 1.39, "HSE06": 1.37}}, "0": {"r²SCAN at the core": "4 C at 2.07–2.19 Å, 2.0 μB", "r²SCAN in the perfect crystal": "4 C at 2.03 Å, 2.0 μB", "binding_eV": {"r²SCAN": 1.5, "HSE06": 1.54}}, "−2": {"r²SCAN at the core": "leaves electrons in a band", "r²SCAN in the perfect crystal": "leaves electrons in a band"}}, "charge_levels": {"about": "Transitions between the charges that count, in eV above the perfect crystal's valence edge, so with no shallow, hydrogen-like ones. HSE06 has only the charges that r²SCAN makes stable in or near its gap, at the core or in the crystal. The core's are given only within the window in which the clean core stays neutral, as judged by the clean array's bands and by opening a bond to trap two carriers.", "r²SCAN": {"crystal's_gap": 1.72, "in_the_perfect_crystal": {"+2/+1": 0.81, "+1/0": 1.39}, "window": [0.34, 1.66], "at_the_core": {"+2/+1": 0.82, "+1/0": 1.28}, "binding_eV_with_the_Fermi_level_at_the_window's_ends": [1.4, 1.5]}, "HSE06": {"crystal's_gap": 2.23, "in_the_perfect_crystal": {"+2/+1": 1.1, "+1/0": 1.76}, "window": [0.34, 2.18], "at_the_core": {"+2/+1": 1.13, "+1/0": 1.59}, "binding_eV_with_the_Fermi_level_at_the_window's_ends": [1.4, 1.54]}}, "by_place": {"about": "r²SCAN's binding at each unlike place that it relaxed, with the charge 0 there and in the perfect crystal. ", "columns": ["x from the core's middle (Å)", "y", "the clean site's volume (% over the crystal's)", "nearest atoms", "binding (eV)"], "rows": [[-1.8, 0.3, 14.5, "4 C at 2.07–2.19 Å", 1.5], [0.0, 2.3, 12.6, "4 C at 1.92–2.17 Å", 1.48], [-3.2, 2.6, 5.4, "4 C at 2.03–2.11 Å", 0.66], [-7.8, 4.9, 0.0, "4 C at 2.00–2.05 Å", 0.06, "between the dislocations"], [-1.5, -2.2, 13.5, "3 C at 1.84–2.07 Å, with 0 μB, for 2 in the crystal", 0.02], [0.0, -4.6, -11.1, "4 C at 1.93–2.00 Å, with 0 μB, for 2 in the crystal", -1.08]]}, "structures_in_r²SCAN": {"about": "Of the main states. Atoms are given in Å from the guest, with z along the line, and at the core y normal to {001}. The crystal's nearest neighbours are 1.89 Å apart. A Löwdin charge depends on its basis, and suits only a comparison of the two places.", "clean_core": {"period_ang": 3.08, "in_6.16_ang_of_line": {"rings_of_3_4_5_or_7_atoms": {"5": 4, "7": 4}, "atoms_without_their_four_usual_neighbours": {"Si bonded to 3 C and 1 Si": 4}}, "shortest_and_longest_bonds_ang": {"Si–C": [1.8, 2.18], "Si–Si": [2.3, 2.3]}, "least_and_greatest_bond_angle_deg": [97, 129]}, "at_the_core": {"ang_from_the_core's_middle": 2.4, "side": "away from the extra half-plane (stretched)", "clean_site's_Voronoi_volume_percent_over_the_crystal's": 12.6, "clean_site's_neighbours": {"C": 4}, "electron's_potential_energy_at_the_clean_site_over_the_far_atoms'_eV": -0.27, "nearest_atoms": "4 C at 1.93–2.10 Å", "ang_off_its_site": 0.05, "host_atoms_that_moved_over_0.3_bonds": 0, "Lowdin_charge_e": 1.23, "moment_added_to_the_cell_muB": 0.0, "charge_correction_eV": 0.38, "atoms": ["W 0.00 0.00 0.00", "C -0.30 -1.11 -1.55", "C -0.30 -1.11 1.55", "C -1.62 1.25 0.00", "C 1.71 1.22 0.00", "Si -0.02 0.05 -3.11", "Si -0.02 0.05 3.11", "Si -1.55 2.41 1.57", "Si -1.55 2.41 -1.57", "Si 1.63 2.40 1.56", "Si 1.63 2.40 -1.56", "Si -3.34 0.18 0.00", "Si -2.05 -2.14 1.55", "Si -2.05 -2.14 -1.55"]}, "in_the_perfect_crystal": {"nearest_atoms": "4 C at 1.99 Å", "ang_off_its_site": 0.0, "host_atoms_that_moved_over_0.3_bonds": 0, "Lowdin_charge_e": 1.16, "moment_added_to_the_cell_muB": 1.0, "guest's_Hirshfeld_moment_muB": 0.67, "charge_correction_eV": 0.11, "atoms": ["W 0.00 0.00 0.00", "C -0.02 1.99 -0.02", "C 0.94 -0.69 1.61", "C -1.88 -0.65 0.02", "C 0.96 -0.66 -1.61", "Si -0.01 0.00 3.12", "Si -0.01 0.01 -3.12", "Si 1.81 2.54 0.00", "Si -1.79 -2.55 0.00", "Si -0.91 2.55 1.57", "Si 2.71 0.00 1.55", "Si -2.70 0.01 -1.57", "Si 0.90 -2.56 -1.55", "Si -2.72 0.01 1.58", "Si -0.92 2.56 -1.59", "Si 0.90 -2.58 1.56", "Si 2.73 0.01 -1.56"]}}, "notes_on_the_results": {"doubts": ["So whatever happens over about 5 Å from a core may owe more to the cell than to a lone dislocation."]}, "run_times": ["r²SCAN relaxation of the host alone in the dipole's cell, with a search for lower electronic states, in our DFT code (560 atoms): 261 s on 16 vCPUs (AMD EPYC).", "a search of a defect's sites and shapes, with the learned potential PET-MAD, 2 runs (560 to 576 atoms): 289 to 337 s each on 16 vCPUs (AMD EPYC).", "r²SCAN relaxation of the defect in the dipole's cell, with a search for lower electronic states, in our DFT code, 12 runs (560 atoms): 25 to 109 s each on one H100.", "relaxations with a learned potential, and not DFT, 8 runs (560 to 576 atoms): 3 to 9 s each on one shared H100.", "HSE06 single point of the defect in the dipole's cell, with a search for lower electronic states, in our DFT code, 3 runs (560 atoms): 33 to 63 s each on one H100.", "HSE06 single point of the host alone in the dipole's cell, with a search for lower electronic states, in our DFT code (560 atoms): 32 s on one H100.", "r²SCAN relaxation of carriers that the clean core traps, in the dipole's cell, with a search for lower electronic states, in our DFT code, 2 runs (560 atoms): 277 to 365 s each on 16 vCPUs (AMD EPYC).", "dielectric-dependent r²SCAN hybrid single point of the defect in the dipole's cell, with a search for lower electronic states, in our DFT code (560 atoms): 42 s on one H100.", "dielectric-dependent r²SCAN hybrid single point of the host alone in the dipole's cell, with a search for lower electronic states, in our DFT code (560 atoms): 39 s on one H200.", "r²SCAN relaxation of the host alone in the perfect supercell, with a search for lower electronic states, in our DFT code (576 atoms): 245 s on 16 vCPUs (AMD EPYC).", "r²SCAN relaxation of the defect in the perfect supercell, with a search for lower electronic states, in our DFT code, 4 runs (576 atoms): 22 to 106 s each on one H100.", "HSE06 single point of the defect in the perfect supercell, with a search for lower electronic states, in our DFT code, 3 runs (576 atoms): 34 to 95 s each on one H100.", "HSE06 single point of the host alone in the perfect supercell, with a search for lower electronic states, in our DFT code (576 atoms): 29 s on one H200.", "dielectric-dependent r²SCAN hybrid single point of the defect in the perfect supercell, with a search for lower electronic states, in our DFT code (576 atoms): 100 s on one H100.", "dielectric-dependent r²SCAN hybrid single point of the host alone in the perfect supercell, with a search for lower electronic states, in our DFT code (576 atoms): 36 s on one H200."]}